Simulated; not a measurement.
{"formula": "LaTaO4", "space_group": "Cmc2_1", "property": "a calculation that gave no result", "of": {"calculation": "a search for hops in a learned potential", "settings": {"ion": "La", "by": "interstitial"}}, "method": {"name": "a search for hops in a learned potential, for the crystal as relaxed in r²SCAN", "program": "UPET 0.3.1, and the DFT code"}, "notes": ["The remaining notes are on the crystal's structure and ground state.", "In a wide-gap oxide of Ti, V, Nb, Ta, Mo or W, the gap in r²SCAN is typically 0 to 15% below the measured edge of absorption, by our tests."], "structure": {"cell": {"a": 3.952, "b": 14.707, "c": 5.649}, "sites": [["La", "4a", 0, 0.1712, 0], ["Ta", "4a", 0, 0.4148, 0.0473], ["O", "4a", 0, 0.0865, 0.5801], ["O", "4a", 0, 0.301, 0.2536], ["O", "4a", 0, 0.3367, 0.7804], ["O", "4a", 0, 0.4692, 0.3901]], "relaxed_in": "r²SCAN", "starting_structure": "a measured one from the Crystallography Open Database"}, "ground_state": {"method": "r²SCAN", "program": "dft", "energy_above_hull_meV_per_atom": 0, "magnetic_order": "none"}, "notes_on_the_results": {"notes": ["No barrier is given for interstitial La, since the search in the learned potential failed to reach the saddle of a hop that may decide the barrier, and a second search, in PET-OMat, gave no sound path either. So DFT had no sound path to calculate. The search ran in the learned potential PET-MAD, in a supercell of 72 atoms that repeats every 11.0 Å, with the crystal's lattice held. The interstitial and its saddles were then relaxed again in a cell of 288 atoms (16.4 Å), whose energies are given. The potential has no notion of charge. The interstitial can rest in several forms. Form A is at (0.00, 0.05, 0.17), with 8 O at 2.34 to 2.57 Å and 4 Ta at 3.08 Å. Form B, which is 0.26 eV higher, is at (0.50, 0.27, 0.00), with 7 O at 2.20 to 2.57 Å and 2 Ta at 3.11 Å. Energies are counted from the interstitial's lowest form. The interstitial's lowest hops are one from form A to form B, in which 2 atoms move together, by 2.95 and 2.07 Å, with its saddle at 1.19 eV (0.97 in the smaller cell); one from form A to form A, of 3.95 Å along a, at 2.54 eV; one from form B to form B, in which 2 atoms move together, by 2.47 and 2.44 Å, at 2.82 eV; one from form A to form A, of 3.15 Å, at 2.96 eV; one from form A to form B, in which 2 atoms move together, by 3.71 and 2.44 Å, at 3.03 eV. Of 15 candidate hops, 7 were followed to a saddle. As the potential relaxes them, without DFT, the hops that it followed to a saddle cross the crystal along a at 2.54 eV, which is at best an upper limit. That figure doesn't count as a value. Halfway along, and roughly relaxed by the potential in the smaller cell, one hop whose saddle wasn't reached lies at 0.15 eV (though its saddle is probably over 0.34). The search broke down there, so that is no result. The search was then repeated with PET-OMat as the potential. As the potential relaxes them, without DFT, the hops that it followed to a saddle cross the crystal along c at 1.59 eV, which fails a check and may be far off. That figure doesn't count as a value. Halfway along, and roughly relaxed by the potential in the smaller cell, one hop whose saddle wasn't reached lies at 0.05 eV (though its saddle is probably over 0.52). The search broke down there, so that is no result. Every barrier, place, length and energy here, but the perfect crystal's, comes from structures that the learned potential relaxed and DFT didn't. Fixed settings of the search for hops, unless a run says otherwise: BFGS relaxes the defect's forms to 0.015 eV/Å or for 150 steps, whichever comes first. A band starts with 5 to 9 images between its ends, and has springs of 1 eV/Å² and the improved tangent. FIRE moves it to 0.3 eV/Å or for 25 steps, and then, with its top image climbing and looser limits for the others, to 0.04 eV/Å or for 80 steps. A band that passes a resting place is split there. A top image that hasn't settled is then moved on its own, by BFGS. A hop is given up if its ends relax to other places, if over 0.12 eV/Å is left on its top image, or if an atom jumps over 2.2 Å between images. In a larger cell BFGS relaxes each form and saddle to 0.01 eV/Å or for 110 steps, with a saddle kept from moving along its band. Any band still running 120 minutes into the search is stopped, and so is any relaxation at 180 minutes. Within one search, any second potential only recalculates the energies, with no atom moved, and its figures aren't given here."]}, "run_times": {"this_calculation": ["The learned potential PET-MAD, relaxations and nudged elastic bands for an interstitial's hops (73 atoms, at least 7 paths, minima and saddles relaxed again with 289 atoms): 54 min on 16 vCPUs (AMD EPYC).", "The learned potential PET-OMat, relaxations and nudged elastic bands for an interstitial's hops (73 atoms, at least 8 paths, minima and saddles relaxed again with 289 atoms): 47 min on 16 vCPUs (AMD EPYC).", "Together these used 27 vCPU-hours."]}}